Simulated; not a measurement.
{"formula": "Ba3La3YTe8", "space_group": "R-3m", "property": "orbital make-up of the electronic states", "method": {"name": "r²SCAN+rVV10, with Löwdin's projections of the states", "program": "our DFT code", "known_error": "In our tests on 61 crystals, our DFT code and VASP agreed within 0.05 eV on a centre and 1 point on a share nine times in ten, but another choice of orbitals often changes a share by 10 to 60% of itself, and typically moves a centre by 0.1 eV, or by 0.3 for an early metal's d and 0.7 for a metal's p."}, "notes": ["Our DFT code projects the states on free atoms' orbitals, made orthogonal by Löwdin's method, and our own script averages over energy, so counts and shares are approximate.", "A shell's centre is the mean energy of the middle 80% of its filled states, over all its element's atoms, and its marks are the means around their 10% and 90% points. Its count includes its share of the bonds, so a formally empty shell has one too.", "Energies are from the Fermi level, and states are counted down to −12 eV, or −17 for Ba 5p, La 5d, Y 4d, Te 5s and Te 5p. A shell may have gaps between its marks, so its centre is a mean and needn't be a level. Weight in a distant band can pull a mark far out, and the centre too.", "Densities of states are of both spins, and are converged to about 5%, except beside narrow peaks and in dips. Those at the Fermi level are averaged over about 0.1 eV, so beside a steep edge they take in its tail.", "The rest of the states lies in shells that aren't named, such as most elements' outer s, or in no orbital, as between the atoms. Most metals' empty p shells aren't projected on, so their neighbours' counts and shares take in part of that weight.", "The empty d shell of Ba is projected on for the shares, and not for the counts.", "The d shells of Ba, La and Y are wide enough to take in part of the neighbours' states, so their weight in the filled states and at the Fermi level can be too high.", "The f shell of La is empty in the free atom, so its count is mixed in from other states, and its weight in the filled states and at the Fermi level depends much on the projection.", "These states are calculated without spin–orbit coupling, which would split Ba 5p and Te 5p."], "values": {"filled_shells": {"Ba 5p": {"electrons_per_atom": 6.0, "centre_eV": -14.57, "lower_mark_eV": -14.7, "upper_mark_eV": -13.9}, "La 5d": {"electrons_per_atom": 2.0, "centre_eV": null, "lower_mark_eV": null, "upper_mark_eV": -0.2}, "La 4f": {"electrons_per_atom": 0.2, "centre_eV": -2.76, "lower_mark_eV": -4.8, "upper_mark_eV": -0.8}, "Y 4d": {"electrons_per_atom": 1.8, "centre_eV": null, "lower_mark_eV": null, "upper_mark_eV": -1.9}, "Te 5s": {"electrons_per_atom": 1.7, "centre_eV": -11.73, "lower_mark_eV": -12.3, "upper_mark_eV": -11.5}, "Te 5p": {"electrons_per_atom": 4.8, "centre_eV": -3.42, "lower_mark_eV": -4.4, "upper_mark_eV": -2.6}}, "states_at_the_fermi_level_per_eV_per_atom": 0.36, "mean_states_per_eV_per_atom_in_ranges_from_the_fermi_level": {"−1.5 to 0 eV": 0.089, "−0.3 to 0 eV": 0.3, "0 to 0.3 eV": 0.4, "0 to 1.5 eV": 2.16}, "shares_at_the_fermi_level_percent": {"La 5d": 49, "Ba 5d": 26, "Te 5p": 6, "La 4f": 6, "Y 4d": 6, "the rest": 5}, "states_at_the_fermi_level_per_eV_per_atom_of_its_element": {"Ba 5d": 0.47, "La 5d": 0.88, "La 4f": 0.11, "Y 4d": 0.33, "Te 5s": 0.002, "Te 5p": 0.043}}, "structure": {"cell": {"a": 9.25, "c": 23.929}, "sites": [["Ba", "9d", 0.5, 0, 0.5], ["La", "9e", 0.5, 0, 0], ["Y", "3a", 0, 0, 0], ["Te", "6c", 0, 0, 0.2563], ["Te", "18h", 0.1622, 0.8378, 0.074]], "relaxed_in": "r²SCAN+rVV10", "starting_structure": "a calculated one from the Alexandria database"}, "ground_state": {"method": "r²SCAN+rVV10", "program": "our DFT code", "energy_above_hull_meV_per_atom": 41, "magnetic_order": "none"}, "notes_on_the_results": {"notes": ["Part of La 5d lies far down, among the s bands, which pull its lower mark down to −9.2 eV, and can pull its centre too, which comes out at −3.51 eV, so neither is given as a value.", "Part of Y 4d lies far down, among the s bands, which pull its lower mark down to −9.4 eV, and can pull its centre too, which comes out at −3.69 eV, so neither is given as a value.", "Within 1.5 eV of the Fermi level the density of states, per eV and atom and averaged over about 0.1 eV, is highest (7.21) at +1.25 eV. It stays above half of that from +1.07 to +1.38 eV. Unaveraged, it is under 0.002, as in a gap or a very light band, from about −2.04 to −0.69 eV.", "The remaining notes are on the crystal's structure and ground state.", "The ground state's Fermi level lies about 0.7 eV above a gap of about 1.3 eV, with 2 electrons between them for every 15 atoms."]}, "run_times": {"this_property": ["Our DFT code, r²SCAN+rVV10 single point with density of states, 2 runs (15 atoms, 5×5×5 k-mesh, 9×9×9 k-mesh for the density of states): 44 to 56 s each on 16 vCPUs.", "Of these, the runs added for the analysis of the shells (methods run: r²SCAN+rVV10) used 12 vCPU-minutes.", "Of these, the runs added for the analysis of the Fermi level (methods run: r²SCAN+rVV10) used 15 vCPU-minutes.", "A calculation may also rest on runs that weren't added for it."]}}